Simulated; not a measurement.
{"formula": "CuAuSe4", "space_group": "P2_1/m", "property": "surface energy and band edges", "of": {"face": "(1 0 0)", "termination": "Cu, with Se at 0.13 Å beneath it as cut"}, "method": {"name": "r²SCAN on a slab, with HSE06 for the band edges that are marked so", "program": "dft", "known_error": "In our tests on ten faces, ionisation energies were on average 0.4 eV off in HSE06 and 0.8 in r²SCAN, and up to 1.1 and 1.7 too low (MgO), and seven faces' affinities 0.3 and 0.4 eV off on average, and up to 0.9 and 1.2; the surface energy is untested."}, "notes": ["The cut breaks 6.6 Cu–Se (2.40 to 2.42 Å) bonds per nm², for the two new faces together.", "The slab is bare and stoichiometric. A learned potential (PET-OMat) chose its cut and starting positions, from which r²SCAN relaxed it, with its middle held. A reconstruction may have been missed.", "The values leave out spin–orbit coupling.", "The remaining notes are on the crystal's structure and ground state.", "r²SCAN puts Cu's and Ag's filled d levels too high, so such a compound's gap is typically 0.6 to 1.1 eV too narrow, and can close."], "caution": "Some of these results are doubtful; see the notes after them.", "structure": {"cell": {"a": 4.488, "b": 7.453, "c": 8.124, "beta": 93.62}, "sites": [["Cu", "2e", 0.4605, 0.25, 0.3385], ["Au", "2a", 0, 0, 0], ["Se", "2e", 0.5676, 0.25, 0.632], ["Se", "2e", 0.6541, 0.25, 0.0675], ["Se", "4f", 0.1038, 0.4995, 0.3054]], "relaxed_in": "r²SCAN", "starting_structure": "a measured one from the Crystallography Open Database", "slab": {"atoms": 60, "thickness_A": 22.4, "surface_cell": {"a": 7.45, "b": 8.12, "gamma": 90.0}}}, "values": {"surface_energy_J_per_m2": 0.4, "ionisation_energy_eV": 4.58, "electron_affinity_eV": 4.48, "ionisation_energy_hse06_eV": 4.87, "electron_affinity_hse06_eV": 4.39, "gap_at_face_eV": 0.11, "tensile_surface_stress_averaged_over_directions_N_per_m": -0.5, "outer_atoms_move_out_from_slab_middle_A": {"Cu": -0.68}}, "ground_state": {"method": "r²SCAN", "program": "dft", "energy_above_hull_meV_per_atom": 0, "magnetic_order": "none"}, "notes_on_the_results": {"notes": ["Another cut of this face, which the learned potential puts about as low or lower, wasn't calculated to the end or failed a check."]}, "run_times": {"this_property": ["The learned potential PET-OMat, first guess at the structure, which DFT may not use (12 atoms): 10 s on 4 vCPUs (AMD EPYC).", "The learned potential PET-OMat, screening and relaxations of candidate slabs, 3 runs (at most 128 atoms): from 41 s (1 face) to 7.8 min (16 faces) on 16 vCPUs (AMD EPYC), summing to 10 min.", "r²SCAN relaxation in a fixed cell, 6 runs (cell with vacuum): from 23 s (24 atoms, 15 k-points, 7 steps) to 51 s (60 atoms, 9 k-points, 4 steps) on 16 vCPUs (AMD EPYC), summing to 4.1 min.", "r²SCAN single point, 13 runs: from 17 s (24 atoms, 64 k-points) to 7.6 min (120 atoms, 28 k-points, cell with vacuum) on 16 vCPUs (AMD EPYC), summing to 22 min.", "r²SCAN single point, 6 runs: from 30 s (12 atoms, 144 k-points) to 55 s (36 atoms, 6 k-points, cell with vacuum) on 4 vCPUs (AMD EPYC), summing to 3.6 min.", "r²SCAN single point with band energies, 3 runs (cell with vacuum): from 56 s (36 atoms, 28 k-points, bands at 26 k-points) to 1.8 min (60 atoms, 16 k-points, bands at 14 k-points) on 16 vCPUs (AMD EPYC), summing to 4.4 min.", "r²SCAN single point with band energies, 2 runs (12 atoms, bands at 1 k-point): 14 s (54 k-points) and 20 s (72 k-points) on 4 vCPUs (AMD EPYC).", "HSE06 single point with band energies (12 atoms, 54 k-points, bands at 8 k-points): 53 s on 16 vCPUs (AMD EPYC).", "HSE06 single point (12 atoms, 54 k-points): 88 s on 16 vCPUs (AMD EPYC).", "HSE06 single point, 3 runs (cell with vacuum): from 74 s (24 atoms, 12 k-points) to 2.8 min (36 atoms, 6 k-points) on 16 vCPUs (AMD EPYC), summing to 6.5 min.", "Together these used 13 vCPU-hours.", "These runs were for 5 cuts of its faces together."]}}